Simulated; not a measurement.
{"formula": "CsTmS2", "space_group": "R-3m", "property": "effective masses", "method": {"name": "r²SCAN+rVV10 without spin–orbit coupling or phonons, as the bare bands' conductivity masses, averaged over each edge's carriers at 300 K", "program": "Our DFT code and BoltzTraP2 26.3.1", "known_error": "We have no test with 4f electrons in the core, and in our tests against HSE06 with spin–orbit coupling, r²SCAN's mean masses were 8% off for the electrons of 12 semiconductors and 13% off for the holes of nine, which were mostly too light."}, "notes": ["A carrier's mass is the harmonic mean over directions.", "The distance to the next band is the least at one k-point, among the states within 0.1 eV of the edge.", "Real 4f levels, which are left out, can lie within the gap, and then take the place of a band edge.", "Spin–orbit coupling splits a degenerate valence top, and can make the holes' density-of-states mass lighter.", "Coordinates of k are in the reciprocal axes of the conventional cell.", "The remaining notes are on the crystal's structure and ground state.", "Tm is calculated as trivalent, with its 4f electrons held in the core, so their moment and levels are left out. Its PAW file is pslibrary's, regenerated with an added f projector that was set by agreement with VASP.", "The gap in r²SCAN+rVV10 is usually too narrow, but the 4f levels that are left out, above all Pr's and Tb's, can really lie inside a wide gap, and make the real one narrower still."], "structure": {"cell": {"a": 3.995, "c": 23.999}, "sites": [["Cs", "3a", 0, 0, 0], ["Tm", "3b", 0, 0, 0.5], ["S", "6c", 0, 0, 0.2269]], "relaxed_in": "r²SCAN+rVV10", "starting_structure": "a calculated one from the Materials Project"}, "values": {"electron_mass_mₑ": 0.45, "electron_masses_by_direction_mₑ": {"in the ab plane": 0.42, "along c": 0.54}, "electron_density_of_states_mass_mₑ": 1.1, "effective_density_of_conduction_states_at_300_K_per_cm3": 3e+19, "conduction_bottom_at": "zone-boundary point k = (0, 0.5, 1)", "distance_to_the_next_conduction_band_eV": 2.03, "hole_mass_mₑ": 0.91, "hole_masses_by_direction_mₑ": {"in the ab plane": 0.65, "along c": 4.9}, "hole_density_of_states_mass_mₑ": 1.9, "effective_density_of_valence_states_at_300_K_per_cm3": 6.4e+19, "valence_top_at": "Γ", "distance_to_the_next_valence_band_eV": 0.0}, "ground_state": {"method": "r²SCAN+rVV10", "program": "our DFT code", "energy_above_hull_meV_per_atom": 0, "magnetic_order_without_4f_moments": "none"}, "notes_on_the_results": {"notes": ["Two bands meet at the valence top."]}, "run_times": {"this_property": ["Our DFT code, r²SCAN+rVV10 single point with band energies, 6 runs (4 atoms, 100 k-points): from 6 s (bands at 60 k-points) to 11 s (bands at 320 k-points) on 4 vCPUs (AMD EPYC), summing to 57 s.", "BoltzTraP2, band interpolation and Boltzmann transport (4 atoms, 4 bands, 761 irreducible k-points): 36 s on 4 vCPUs (AMD EPYC).", "Together these used 6.2 vCPU-minutes."]}}